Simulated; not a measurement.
{"material": "amorphous SiO₂/largely crystalline HfO₂ with an oxide layer of 50% La and 50% Pm", "family": "dipole layers between amorphous silica and largely crystalline hafnia", "design": {"dopant": "La", "codopant": "Pm", "share": 50}, "added_cations_1e14_per_cm2": {"La": 3.63, "Pm": 3.63}, "method": "Learned potentials made this structure. NEP89 quenched the two films, and PET-MAD relaxed them, and then, with every mass set to 25 u, melted the middle of the stack at 5000 K, held it at 3200 K for 4.5 ps, cooled it to 1400 K in 9 ps and then to 100 K, and relaxed it. r²SCAN in our DFT code at 500 eV (PAW, Γ point, dipole correction) then relaxed it for up to 12 steps, towards 0.12 eV/Å. Atoms tagged 0 stayed where the potentials put them, and those tagged 2 moved as one body. The undoped stacks' and crystalline oxides' values were calculated beforehand in our DFT code, with the same PAW files. A threshold shift is the vacuum step of a blank, which is the same stack with a layer of HfO₂, less this stack's. The learned potential is poor for open 4f shells, so it melted La in place of Pm, and only the DFT relaxation tells the two apart. There Pm is trivalent, with its 4f electrons held in the core, so their levels are left out of the gap.", "check_against_measurements": "This method missed its check: for six elements, differences between mean shifts were 0.32 V off, where 0.25 was allowed and predicting no change gives 0.44. That supports a large change's direction, and not its size. The other quantities are unchecked. No measured shift was compared for Pm.", "limits": "There is no silicon channel, gate metal or fixed charge, and the layer was put at the interface by hand. The potentials have no explicit long-range electrostatics. PET-MAD's energies favour large dipoles more than r²SCAN's do, so it probably exaggerates differences between layers. The slab's free faces can set its gap. The melt's height is fixed by an assumed volume for each oxide, which the added thickness mostly repeats.", "note": "This is one small glass. Its step scatters from glass to glass by 0.6 to 1.2 V, depending on the layer, so only the mean of many is a prediction. A state's shares are as our DFT code divides it among the atoms, and another division would give other shares.", "caution": "Some of these results are doubtful; see the notes after them.", "zero_of_the_shifts": "The blank only adds HfO₂ to HfO₂, which should shift nothing, yet its vacuum step lies 0.26 ± 0.05 V from that of the stack with no layer, for an unknown cause. So the zero of these shifts is unsure by about that much, and those from the blank were mostly more negative than the measured ones.", "threshold_shift_of_all_cells_V": {"mean": -0.675, "standard_error": 0.064, "cells": 128, "mean_from_the_stack_with_no_layer": -0.411}, "r2SCAN": {"vacuum_step_hafnia_less_silica_eV": -0.857, "slab_gap_eV": 4.005, "highest_filled_state_shares": {"O": 0.94, "Si": 0.0, "Hf": 0.06, "La": 0.0, "Pm": 0.0}, "lowest_empty_state_shares": {"O": 0.5, "Si": 0.03, "Hf": 0.2, "La": 0.09, "Pm": 0.18}, "threshold_shift_V": -0.605, "largest_force_left_eV_per_angstrom": 0.088, "dopants": {"La": {"effective_coordination_number": 4.9, "oxygen_bond_angstrom": 2.415, "share_of_its_oxygens_on_Si": 0.8, "share_of_its_oxygens_on_Hf": 0.25}, "Pm": {"effective_coordination_number": 5.55, "oxygen_bond_angstrom": 2.377, "share_of_its_oxygens_on_Si": 0.48, "share_of_its_oxygens_on_Hf": 0.61}}, "Si_O_Si_bridges": 39, "oxygens_on_one_Si": 18, "O_O_bonds": 0}, "structure_from_the_learned_potentials": {"cell_angstrom": [10.5, 10.5, 30.0], "elements": "O Si O O O O O O O O O O O Si Si Si O O Si Si O O O O Si Si O Si Si O Si O Si O O O O Si O Si Si O O O Si O O O O O Si O O O O O O O Si O Si O Si O O Si Si Si Si O O O Hf O O Hf Hf O O O O O O O O O O O O Hf O O O Hf O Hf O O O O O O Hf O Hf O O Hf Hf Hf O O Hf O O O Hf Hf O O O O Hf O Hf Hf O Hf O Hf O Hf O O Hf Hf O O O Hf O O O Hf O La Pm La O Pm La O La O O Pm O Pm O O O O O O", "tags": "01100111000100001100110111110001100100111000001010010110000111100011001111121122222111212221111211212221112211212222112211212122112221122211121211111111111111111111", "positions_angstrom": [[9.02, 7.674, 6.35], [10.475, 8.498, 14.352], [5.718, 8.025, 12.648], [6.569, 7.898, 8.96], [5.704, 0.952, 8.002], [4.111, 7.468, 14.666], [7.895, 8.031, 11.061], [1.312, 4.356, 9.005], [7.184, 9.766, 6.412], [5.627, 4.313, 5.784], [6.888, 3.154, 7.669], [2.672, 1.967, 9.564], [9.786, 10.264, 6.31], [10.114, 6.482, 6.688], [3.222, 9.884, 6.63], [6.782, 3.162, 6.041], [0.746, 8.218, 12.84], [3.176, 7.152, 12.256], [4.653, 4.762, 7.05], [9.652, 3.538, 6.325], [5.858, 6.25, 10.767], [1.07, 6.505, 10.824], [3.261, 10.345, 8.182], [5.965, 2.354, 10.084], [6.775, 7.095, 11.835], [1.916, 5.764, 9.656], [1.854, 10.168, 10.607], [1.559, 6.916, 12.309], [9.175, 4.836, 8.947], [6.327, 1.685, 5.55], [5.993, 0.391, 6.478], [7.092, 10.376, 10.243], [0.776, 3.058, 15.436], [0.166, 2.249, 6.183], [3.303, 5.57, 6.625], [9.824, 9.961, 14.036], [5.41, 5.811, 8.016], [2.508, 6.942, 7.042], [10.455, 4.445, 15.66], [4.486, 0.44, 13.393], [7.619, 8.947, 9.662], [2.224, 7.022, 8.635], [3.272, 8.268, 6.55], [9.987, 6.098, 8.28], [8.67, 9.215, 6.841], [1.891, 0.118, 6.009], [7.946, 1.793, 11.977], [4.352, 3.371, 7.886], [5.562, 0.828, 12.24], [10.084, 5.055, 5.878], [0.534, 0.724, 6.713], [9.576, 4.423, 10.452], [1.067, 7.062, 6.331], [3.584, 6.399, 17.199], [5.134, 0.143, 14.824], [8.748, 9.251, 8.462], [8.274, 3.358, 5.469], [9.363, 3.619, 7.908], [5.638, 2.512, 8.475], [0.608, 2.008, 16.662], [6.706, 1.24, 11.106], [3.633, 9.567, 13.008], [6.753, 5.068, 14.102], [4.597, 10.316, 5.91], [0.81, 0.624, 8.342], [6.348, 6.304, 9.216], [2.035, 3.339, 10.109], [4.185, 8.041, 13.164], [2.168, 0.381, 9.232], [7.698, 5.417, 9.211], [7.451, 6.04, 12.888], [1.335, 2.958, 11.533], [10.444, 7.689, 19.172], [8.413, 6.567, 19.17], [7.282, 8.947, 20.838], [1.978, 0.825, 24.098], [1.879, 10.176, 20.422], [0.293, 0.985, 20.629], [3.727, 7.224, 24.53], [3.727, 10.031, 24.471], [7.226, 10.033, 24.478], [7.229, 1.974, 24.529], [3.728, 4.782, 24.476], [6.014, 10.119, 18.879], [3.581, 0.877, 20.555], [3.552, 3.608, 20.864], [8.968, 4.828, 22.522], [1.76, 8.734, 18.736], [8.977, 7.55, 22.715], [8.977, 0.828, 24.101], [5.476, 10.076, 22.517], [4.11, 8.964, 17.173], [9.05, 1.22, 18.774], [5.717, 0.634, 20.591], [9.417, 4.032, 18.502], [1.978, 6.076, 24.103], [7.48, 1.186, 21.008], [1.994, 3.592, 18.765], [8.967, 10.077, 22.517], [6.698, 8.61, 16.841], [7.226, 4.784, 24.484], [5.477, 4.828, 22.522], [5.479, 0.827, 24.102], [1.344, 5.619, 13.261], [1.887, 4.768, 20.416], [0.211, 8.909, 20.869], [3.728, 1.972, 24.528], [0.228, 3.413, 23.003], [9.007, 0.046, 20.404], [0.098, 2.31, 18.848], [1.975, 4.824, 22.52], [7.258, 1.099, 16.273], [3.73, 8.662, 23.0], [1.978, 2.297, 22.711], [5.478, 7.549, 22.717], [1.975, 10.073, 22.515], [3.63, 7.788, 18.996], [9.084, 4.873, 20.293], [0.226, 10.032, 24.468], [0.229, 7.224, 24.528], [5.342, 4.507, 13.613], [5.419, 2.401, 19.478], [0.228, 8.661, 22.999], [2.278, 3.639, 15.148], [7.228, 3.418, 23.006], [7.18, 8.341, 18.946], [7.229, 7.226, 24.531], [3.728, 3.413, 23.002], [0.257, 6.679, 17.486], [5.721, 0.077, 16.846], [0.23, 1.973, 24.528], [8.976, 6.078, 24.106], [5.48, 2.3, 22.717], [4.081, 1.246, 17.318], [5.172, 7.297, 16.382], [5.479, 6.077, 24.107], [8.978, 2.301, 22.715], [0.227, 4.782, 24.474], [3.245, 6.118, 19.933], [3.471, 2.184, 19.042], [0.15, 3.569, 20.788], [1.978, 7.547, 22.713], [3.582, 8.78, 20.734], [7.227, 8.666, 23.003], [9.722, 7.174, 14.843], [9.761, 4.283, 12.585], [1.218, 0.472, 12.572], [8.84, 5.633, 16.66], [5.593, 7.048, 18.731], [1.736, 6.198, 15.814], [8.274, 1.372, 14.415], [0.301, 6.134, 20.39], [3.279, 3.897, 13.076], [1.808, 0.903, 18.709], [9.063, 9.106, 18.777], [2.195, 10.372, 16.714], [7.94, 3.982, 14.344], [5.444, 4.788, 20.097], [3.25, 1.502, 13.371], [1.289, 8.701, 15.321], [3.015, 4.718, 10.506], [6.548, 5.944, 15.501], [0.124, 2.36, 14.058], [7.37, 4.037, 20.839]]}, "structure_after_r2SCAN": {"cell_angstrom": [10.5, 10.5, 30.0], "elements": "O Si O O O O O O O O O O O Si Si Si O O Si Si O O O O Si Si O Si Si O Si O Si O O O O Si O Si Si O O O Si O O O O O Si O O O O O O O Si O Si O Si O O Si Si Si Si O O O Hf O O Hf Hf O O O O O O O O O O O O Hf O O O Hf O Hf O O O O O O Hf O Hf O O Hf Hf Hf O O Hf O O O Hf Hf O O O O Hf O Hf Hf O Hf O Hf O Hf O O Hf Hf O O O Hf O O O Hf O La Pm La O Pm La O La O O Pm O Pm O O O O O O", "tags": "01100111000100001100110111110001100100111000001010010110000111100011001111121122222111212221111211212221112211212222112211212122112221122211121211111111111111111111", "positions_angstrom": [[9.02, 7.674, 6.35], [10.708, 8.687, 14.175], [5.823, 8.173, 12.551], [6.569, 7.898, 8.96], [5.704, 0.952, 8.002], [4.178, 7.36, 14.423], [7.982, 8.071, 10.999], [1.338, 4.352, 8.96], [7.184, 9.766, 6.412], [5.627, 4.313, 5.784], [6.888, 3.154, 7.669], [2.717, 1.97, 9.478], [9.786, 10.264, 6.31], [10.114, 6.482, 6.688], [3.222, 9.884, 6.63], [6.782, 3.162, 6.041], [0.925, 8.391, 12.661], [3.326, 7.372, 11.903], [4.653, 4.762, 7.05], [9.652, 3.538, 6.325], [5.897, 6.281, 10.779], [1.082, 6.462, 10.811], [3.261, 10.345, 8.182], [5.997, 2.421, 10.052], [6.847, 7.177, 11.778], [1.936, 5.75, 9.622], [1.878, 10.226, 10.627], [1.746, 7.096, 12.157], [9.175, 4.836, 8.947], [6.327, 1.685, 5.55], [5.993, 0.391, 6.478], [7.036, 10.377, 10.172], [0.972, 3.308, 15.21], [0.166, 2.249, 6.183], [3.303, 5.57, 6.625], [10.146, 10.209, 13.913], [5.41, 5.811, 8.016], [2.508, 6.942, 7.042], [10.691, 4.723, 15.391], [4.516, 0.51, 13.281], [7.614, 8.964, 9.631], [2.224, 7.022, 8.635], [3.272, 8.268, 6.55], [9.987, 6.098, 8.28], [8.67, 9.215, 6.841], [1.891, 0.118, 6.009], [7.754, 1.663, 12.047], [4.352, 3.371, 7.886], [5.245, 0.866, 11.893], [10.084, 5.055, 5.878], [0.534, 0.724, 6.713], [9.604, 4.436, 10.448], [1.067, 7.062, 6.331], [3.757, 6.614, 17.005], [5.518, 0.324, 14.508], [8.748, 9.251, 8.462], [8.274, 3.358, 5.469], [9.363, 3.619, 7.908], [5.638, 2.512, 8.475], [0.779, 2.224, 16.385], [6.599, 1.213, 11.04], [3.664, 9.619, 13.084], [6.908, 5.144, 14.01], [4.597, 10.316, 5.91], [0.81, 0.624, 8.342], [6.348, 6.304, 9.216], [2.125, 3.35, 10.03], [4.269, 8.117, 12.998], [2.168, 0.381, 9.232], [7.698, 5.417, 9.211], [7.559, 6.152, 12.82], [1.501, 3.003, 11.487], [10.64, 8.018, 18.814], [8.631, 6.883, 18.799], [7.538, 9.24, 20.481], [2.182, 1.199, 23.72], [2.074, 10.541, 20.066], [0.474, 1.339, 20.289], [3.931, 7.598, 24.152], [3.931, 10.405, 24.092], [7.43, 10.407, 24.1], [7.433, 2.348, 24.15], [3.932, 5.156, 24.097], [6.111, 10.356, 18.596], [3.762, 1.274, 20.175], [3.75, 3.956, 20.481], [9.172, 5.202, 22.144], [1.98, 9.068, 18.388], [9.181, 7.924, 22.336], [9.181, 1.202, 23.722], [5.68, 10.45, 22.138], [4.253, 9.189, 16.798], [9.246, 1.537, 18.417], [5.88, 1.031, 20.222], [9.611, 4.341, 18.175], [2.182, 6.45, 23.724], [7.663, 1.512, 20.615], [2.184, 3.954, 18.381], [9.171, 10.451, 22.138], [6.842, 8.836, 16.536], [7.43, 5.158, 24.106], [5.681, 5.202, 22.143], [5.683, 1.201, 23.724], [1.665, 5.864, 13.212], [2.091, 5.125, 20.05], [0.405, 9.27, 20.488], [3.932, 2.346, 24.15], [0.433, 3.787, 22.624], [9.189, 0.361, 20.029], [0.288, 2.622, 18.541], [2.179, 5.198, 22.142], [7.379, 1.415, 16.164], [3.934, 9.036, 22.621], [2.183, 2.671, 22.332], [5.682, 7.923, 22.339], [2.179, 10.447, 22.137], [3.842, 8.118, 18.711], [9.276, 5.216, 19.945], [0.43, 10.406, 24.09], [0.433, 7.598, 24.15], [5.56, 4.47, 13.512], [5.59, 2.787, 19.042], [0.432, 9.035, 22.62], [2.495, 3.877, 15.008], [7.432, 3.792, 22.627], [7.376, 8.623, 18.608], [7.433, 7.6, 24.152], [3.933, 3.787, 22.624], [0.482, 6.962, 17.186], [5.862, 0.31, 16.559], [0.434, 2.347, 24.149], [9.18, 6.452, 23.727], [5.684, 2.674, 22.338], [4.204, 1.464, 16.934], [5.326, 7.467, 16.146], [5.683, 6.451, 23.728], [9.182, 2.675, 22.336], [0.431, 5.156, 24.095], [3.475, 6.489, 19.704], [3.644, 2.527, 18.616], [0.362, 3.925, 20.43], [2.182, 7.921, 22.334], [3.792, 9.174, 20.392], [7.431, 9.04, 22.624], [9.838, 7.401, 14.566], [9.971, 4.696, 12.585], [1.316, 0.721, 12.513], [9.033, 5.901, 16.404], [5.8, 7.279, 18.44], [1.971, 6.388, 15.613], [8.427, 1.557, 14.303], [0.506, 6.482, 20.038], [3.479, 3.964, 12.966], [1.99, 1.231, 18.367], [9.238, 9.414, 18.388], [2.355, 10.568, 16.468], [8.172, 4.157, 14.258], [5.591, 5.103, 19.772], [3.261, 1.536, 13.491], [1.503, 8.809, 15.17], [3.097, 4.748, 10.399], [6.671, 6.053, 15.37], [0.296, 2.642, 13.838], [7.546, 4.412, 20.465]]}, "notes_on_the_results": {"known_limit": "Where our DFT code holds a lanthanide's 4f shell in the core, it uses pslibrary's PAW files with an added f projector. That projector was set by agreement with VASP, so a repeat in VASP isn't wholly independent. "}, "run_times": ["melt and quench of 2 cells with the learned potential PET-MAD, 64 runs (164 atoms): 2,078 to 4,706 s each on 4 vCPUs (AMD EPYC, Intel Xeon).", "r²SCAN relaxation in our DFT code, 128 runs (164 atoms): 149 to 1,070 s each on 16 vCPUs (AMD EPYC, Intel Xeon).", "HSE06 single point in our DFT code, 4 runs (164 atoms): 526 to 915 s each on 16 vCPUs (AMD EPYC, Intel Xeon)."]}